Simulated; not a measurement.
{"step": "H in the O vacancy + H on a nearby anion → the vacancy + H₂, in a cell of charge +2", "site": "a vacancy of O", "place": "1.0 Å into the amorphous InGaZn₄O₇ from interface 1, amorphous InGaZn₄O₇ under amorphous Al₂O₃", "stack": "amorphous Al₂O₃ on amorphous InGaZn₄O₇", "series": ["the reactions of one O vacancy (at O248, a vacancy of O) in a stack of amorphous Al₂O₃ on amorphous InGaZn₄O₇, by the reagent", "the step H in the O vacancy + H on a nearby anion → the vacancy + H₂, in a cell of charge +2, at the O vacancy of amorphous InGaZn₄O₇ in a stack of amorphous Al₂O₃ on amorphous InGaZn₄O₇, by its depth at interface 1, amorphous InGaZn₄O₇ under amorphous Al₂O₃"], "model": "The clean cell has 273 atoms and is 11.0 × 11.0 Å in the plane. It repeats 14 Å of amorphous InGaZn₄O₇ and 11 Å of amorphous Al₂O₃, with no vacuum. The periodic stack has 14 Å of amorphous InGaZn₄O₇ and 11 Å of amorphous Al₂O₃, with two abrupt interfaces and no hydrogen. Both glasses were melted and quenched together, with walls to keep their cations from mixing, on the learned potential NEP89, and then annealed on the learned potential PET-MAD, while a restraint kept the layers from polarising along the normal. This one was chosen from 10 that r²SCAN relaxed, by their energies, gaps, built-in fields and odd coordinations. r²SCAN aged it by keeping whichever of 490 local disturbances lowered it, and relaxed its atoms and its period at a fixed area. The disorder of so small a cell leaves a built-in field of about 0.6 V/nm in the amorphous Al₂O₃, in r²SCAN. It is one model of many possible local structures.", "method": "Plane-wave PAW DFT in our DFT code, with waves that fade out about a cutoff of 510 eV and end at 561, the one k-point (¼, ¼, ¼) and 0.01 eV of Gaussian smearing. A model of springs sketched routes for this step, with its possible partners and the sides from which they meet. A learned potential followed those, and proposed 4 routes. The meta-GGA r²SCAN took a single point at each one's top, and relaxed the ends of the lowest 2, with all atoms free in a fixed lattice. It ran a climbing-image nudged elastic band of five inner images on 2 of them, and the one with about the lowest top is given, with a preference for the named bonds and for low ends. The screened hybrid HSE06 then relaxed that route's ends and band again. The values in the double range-separated hybrid HISS are single points on HSE06's structures. A charge's periodic images are removed by this study's own solution of Komsa and Pasquarello's model for layered dielectrics. A band edge is the bulk's in the same functional, lined up by the potential in its layer. Every functional's start, top and end were solved with a search for lower electronic states. This is one step at one site of one model, and another mechanism can be lower. The energies have no vibrations, tunnelling or temperature.", "known_errors": "Against 10 measured activation energies of H₂'s reaction with dangling bonds and of the H's loss, with zero-point terms, HSE06 was 0.35 eV off on average (16% of their size). That missed our marks, but beat predicting no change between like cases. The others' mean misses were: HISS 0.36 eV (17%), r²SCAN 0.39 eV (18%). At the Si and Ge of a channel, its barriers counted from H₂ in the gas were on average 0.33 eV too low (21%), and its energies to free an H atom 0.48 eV too high (18%). Some of the measured barriers count from H₂ dissolved in the oxide, which could move that first error by 0.1 eV (6%) either way. Those are all in Si, SiGe, SiC or SiO₂, and no other material's, passivant's or step's energy was checked. In 162 cases drawn at random, a wider search from another seed found a top over 0.1 eV lower in r²SCAN for 11, by up to 1.05 eV (65% of its barrier). In 124 cases, VASP's r²SCAN barrier on the same structures differed by 0.01 eV on average (0.9%).", "notes": ["The two paths differ in whether Zn64–O90 changes, so some of the functionals' spread may come from that."], "conventions": "The reaction energy is the end's less the start's. Each is this route's own local minimum, with the reactants or the products side by side, and their lowest form can lie well under it. Atoms keep their numbers in the clean stack, but for added ones and the site's own H, which follow those, and z runs across the layers. Each near atom is given in one periodic image, so a bond may cross the cell's edge. An IAO charge is an atom's charge in our DFT code's intrinsic atomic orbitals. This thin cell's gap is wider than the bulk's, so it can hold a carrier on atoms that it would leave in a thick layer.", "bonds_in_HSE06": {"broken": ["Ga5–H274", "In13–O112", "Zn34–H274", "Zn64–O90", "O143–H275"], "formed": ["Ga5–O112", "In15–O143", "Zn34–O255", "H274–H275"]}, "reverse_barrier_eV": {"HSE06": 0.6, "HISS": 0.66, "r²SCAN": 0.56}, "agreement_of_the_functionals": {"spread_of_the_barrier": "0.22 eV, or 24% of HSE06's barrier", "all_give_the_reaction_energy_one_sign": true}, "paths": {"HSE06": {"distance_along_it_angstrom": [0.0, 1.05, 1.99, 3.2, 4.12, 5.31, 6.53], "uncorrected_energy_eV": [0.0, 0.41, 0.37, 0.55, 0.99, 0.58, 0.37], "lengths_angstrom": {"Ga4–H274": [3.38, 3.44, 3.53, 3.52, 3.62, 3.28, 3.07], "Ga5–O112": [3.67, 2.92, 2.0, 1.87, 1.89], "Ga5–H274": [1.63, 1.66, 1.84, 2.39, 2.53, 2.66, 3.01], "In13–O112": [2.19, 2.68, 3.34, 3.09, 2.98, 3.04, 3.13], "In15–O143": [2.61, 2.62, 2.56, 2.55, 2.33, 2.22, 2.22], "Zn34–O255": [2.64, 2.53, 2.56, 2.56, 2.2, 2.12, 2.16], "Zn34–H274": [1.74, 1.7, 1.65, 1.56, 1.66, 2.07, 2.52], "Zn64–O90": [2.16, 2.8, 3.01, 2.47, 2.35, 2.35, 2.53], "O143–H275": [0.98, 0.98, 0.97, 0.98, 1.36, 2.21, 2.91], "Al185–H274": [3.27, 3.37, 3.51, 3.41, 3.29, 3.35, 3.47], "H274–H275": [2.79, 2.58, 2.31, 1.68, 0.92, 0.76, 0.75]}}, "r²SCAN": {"distance_along_it_angstrom": [0.0, 1.01, 1.99, 3.15, 4.09, 5.24, 6.54], "uncorrected_energy_eV": [0.0, 0.33, 0.51, 0.87, 0.51, 0.27], "lengths_angstrom": {"Ga4–H274": [3.37, 3.43, 3.52, 3.52, 3.61, 3.28, 3.07], "Ga5–O112": [3.64, 2.98, 1.99, 1.88, 1.89], "Ga5–H274": [1.63, 1.65, 1.85, 2.4, 2.56, 2.7, 3.09], "In13–O112": [2.2, 2.58, 3.32, 3.05, 2.92, 2.98, 3.09], "In15–O143": [2.56, 2.55, 2.5, 2.51, 2.31, 2.22, 2.22], "Zn34–O255": [2.57, 2.46, 2.51, 2.51, 2.18, 2.11, 2.14], "Zn34–H274": [1.73, 1.69, 1.64, 1.55, 1.64, 2.05, 2.54], "O143–H275": [0.99, 0.98, 0.98, 0.98, 1.36, 2.17, 2.89], "Al185–H274": [3.27, 3.37, 3.51, 3.39, 3.28, 3.33, 3.43], "H274–H275": [2.77, 2.58, 2.27, 1.69, 0.93, 0.76, 0.75]}}}, "hydrogen's_vibrations_in_r²SCAN": {"moving_atoms_with_all_others_held": ["H274", "H275"], "harmonic_modes_per_cm": {"start": [677, 890, 1020, 1066, 1683, 3253], "top": ["509i", 510, 1094, 1249, 1622, 2015], "end": [196, 279, 356, 392, 428, 4281]}, "zero_point_energy_to_add_eV": {"barrier": {"H": -0.13, "D": -0.092}, "reverse_barrier": {"H": 0.035, "D": 0.024}, "reaction_energy": {"H": -0.165, "D": -0.116}}}, "rates": {"about": "Estimates as (kT/h) exp(−barrier/kT), with any zero-point term above, and with no entropy or tunnelling. They are for atoms that already lie as at that end, so the supply of a reactant isn't in them. A barrier under 0.15 eV has none, nor has a path with no top between its ends, or an end that is held or that lies over a dip. The isotope ratio is from the harmonic partition functions of the modes above. An error of 0.1 eV is a factor of 18 at 125 °C, and of 6 at 400 °C.", "forward at 125 °C": {"spread_in_decades": 2.8, "rate_over_that_with_D_for_every_moving_H": 3.2}, "forward at 400 °C": {"spread_in_decades": 1.7, "rate_over_that_with_D_for_every_moving_H": 2.1}, "reverse at 125 °C": {"log10_per_second": {"HSE06": 4.9, "HISS": 4.1, "r²SCAN": 5.4}, "spread_in_decades": 1.3, "rate_over_that_with_D_for_every_moving_H": 1.6}, "reverse at 400 °C": {"log10_per_second": {"HSE06": 8.4, "HISS": 7.9, "r²SCAN": 8.7}, "spread_in_decades": 0.8, "rate_over_that_with_D_for_every_moving_H": 1.8}}, "electrons_in_HSE06": {"gap of amorphous InGaZn₄O₇, eV": 2.47, "start": {"iao_charges": {"H274": -0.27, "H275": 0.36, "Al185": 1.3, "Ga4": 1.12, "Ga5": 0.9, "O143": -0.84}}, "top": {"iao_charges": {"H274": -0.23, "H275": 0.17, "Al185": 1.3, "Ga4": 1.14, "Ga5": 0.97}}, "end": {"iao_charges": {"H274": 0.04, "H275": -0.01, "Al185": 1.31, "Ga4": 1.13, "Ga5": 0.96, "O143": -0.97}}}, "ends_in_HSE06": {"start": [{"atom": "H274", "bonds_angstrom": {"Ga5": 1.629, "Zn34": 1.742}, "bond_angles_degrees": [119.6]}, {"atom": "H275", "bonds_angstrom": {"O143": 0.98}}, {"atom": "Al185", "bonds_angstrom": {"O203": 1.701, "O197": 1.728, "O116": 1.78, "O94": 1.947}, "bond_angles_degrees": [87.5, 106.6, 110.5, 114.1, 118.0, 119.4]}, {"atom": "Ga4", "bonds_angstrom": {"O115": 1.839, "O77": 1.878, "O215": 1.89, "O104": 1.895}, "bond_angles_degrees": [89.3, 105.3, 105.8, 108.9, 116.8, 130.1]}, {"atom": "Ga5", "bonds_angstrom": {"H274": 1.629, "O74": 1.818, "O259": 1.841, "O143": 1.932}, "bond_angles_degrees": [102.8, 108.1, 108.3, 109.3, 111.3, 116.5]}, {"atom": "O143", "bonds_angstrom": {"H275": 0.98, "Ga5": 1.932, "Zn53": 2.162}, "bond_angles_degrees": [89.6, 110.9, 116.7]}], "end": [{"atom": "H274", "bonds_angstrom": {"H275": 0.751}}, {"atom": "H275", "bonds_angstrom": {"H274": 0.751}}, {"atom": "Al185", "bonds_angstrom": {"O203": 1.703, "O197": 1.722, "O116": 1.775, "O94": 1.944}, "bond_angles_degrees": [86.9, 105.2, 113.8, 115.7, 116.5, 118.5]}, {"atom": "Ga4", "bonds_angstrom": {"O115": 1.835, "O77": 1.877, "O215": 1.915}, "bond_angles_degrees": [88.4, 103.9, 108.5, 109.0, 116.2, 130.3]}, {"atom": "Ga5", "bonds_angstrom": {"O143": 1.828, "O259": 1.839, "O74": 1.865, "O112": 1.898}, "bond_angles_degrees": [91.4, 93.1, 111.2, 113.0, 120.7, 125.9]}, {"atom": "O143", "bonds_angstrom": {"Ga5": 1.828, "Zn53": 1.972, "In15": 2.219}, "bond_angles_degrees": [101.4, 119.8, 125.3]}]}, "near_atoms_in_HSE06_angstrom": {"start": {"H275": [-1.02, 0.82, 0.14], "H274": [1.14, -0.87, 0.62], "O143": [-0.77, 0.61], "Zn34": [0.44, -0.11, 2.02], "Ga5": [1.01, -0.15, -0.84], "O259": [2.23, 1.23], "O203": [-1.17, -1.2, 2.13], "Zn53": [-0.95, 2.7, -1.3], "O197": [-1.43, -2.57, -0.24], "In15": [-2.5, -1.23, -1.42], "O255": [-1.58, 1.58, 1.85], "O74": [1.15, -1.23, -2.29], "Zn24": [-2.71, -0.05, 1.87], "O215": [2.08, 1.31, 2.14], "Al185": [-1.4, -2.75, 1.48], "O237": [-3.64, -0.08, -0.11], "O121": [-1.89, -0.64, -3.33], "O112": [1.82, 1.32, -4.1], "O78": [-2.71, 2.97, -0.2], "O119": [-1.3, 2.35, -3.25], "O77": [4.19, -0.15, 0.58], "Ga4": [3.76, 0.45, 2.31], "O81": [2.72, -3.22, -0.87], "O116": [-0.23, -3.9, 2.17], "Zn46": [2.52, -0.36, -3.47], "O114": [2.85, -3.06, 2.35], "Zn64": [2.88, 2.86, -3.44], "O115": [3.64, -0.82, 3.62], "Ga9": [-5.16, -0.96, 0.64], "O94": [-2.8, -3.78, 2.36], "O252": [3.17, 1.46, 4.65], "Al163": [-1.47, -5.03, 2.79], "O104": [5.5, 1.19, 2.47], "Zn38": [5.32, 2.82, 1.48], "In13": [2.03, 0.49, -6.12], "O90": [4.26, 4.07, -4.57]}, "top, those over 0.1 Å from the start": {"H275": [0.0, 0.0, 0.0], "H274": [0.67, -0.38, 0.51], "O143": [-0.65, 0.47, -1.09], "Zn34": [0.12, 0.17, 1.97], "Ga5": [1.04, 0.39, -1.88], "O203": [-1.26, -1.22, 2.25], "Zn53": [-0.98, 2.47, -1.1], "In15": [-2.3, -1.14, -1.42], "O74": [1.29, -1.36, -2.47], "O121": [-1.84, -0.67, -3.46], "O112": [1.58, 1.15, -3.5], "O81": [2.77, -3.35, -0.93], "Zn46": [2.67, -0.61, -3.69], "Zn64": [2.86, 2.82, -3.26], "In13": [2.08, 0.33, -6.33]}, "end, those over 0.1 Å from the start": {"H275": [1.02, -1.4, 0.46], "H274": [1.72, -1.29, 0.69], "O143": [-0.69, 0.46, -0.98], "Zn34": [0.18, 0.32, 1.88], "Ga5": [0.97, 0.32, -1.74], "O259": [2.28, 1.18, -0.77], "O203": [-1.1, -1.11, 2.03], "Zn53": [-0.99, 2.41, -1.05], "In15": [-2.22, -1.09, -1.39], "O74": [1.25, -1.38, -2.43], "O121": [-1.84, -0.65, -3.46], "O112": [1.51, 1.13, -3.37], "O81": [2.77, -3.38, -0.94], "Zn46": [2.61, -0.57, -3.65], "Zn64": [2.79, 2.78, -3.19], "In13": [2.09, -6.34], "O90": [4.4, 4.15, -4.58]}}, "other_routes_in_r²SCAN": ["Its top lies 0.14 eV under the given one's, and in it O81–H274 also forms and H274–H275 doesn't change as named."], "run_times": ["r²SCAN relaxation in our DFT code (273 atoms): 41 s on 16 vCPUs (AMD EPYC).", "r²SCAN single point with a search for lower states in our DFT code, 4 runs (273 to 274 atoms): 156 to 312 s each on 16 vCPUs (AMD EPYC, Intel Xeon).", "sketches of the reaction's routes from a model of springs: 6 s on 2 vCPUs (AMD EPYC).", "searches for saddles and their ends with a learned potential, and not DFT (274 atoms): 76 s on one shared H100.", "r²SCAN single point in our DFT code, 4 runs (274 atoms): 64 to 78 s each on 16 vCPUs (AMD EPYC).", "r²SCAN relaxation of a reaction's end in our DFT code, 4 runs (274 atoms): 150 to 481 s each on 16 vCPUs (AMD EPYC).", "r²SCAN elastic band in our DFT code, 2 runs (274 atoms): 1,231 to 2,117 s each on 16 vCPUs (Intel Xeon).", "HSE06 relaxation in our DFT code (273 atoms): 400 s on 16 vCPUs (AMD EPYC).", "HSE06 single point with a search for lower states in our DFT code (273 atoms): 607 s on 32 vCPUs (AMD EPYC).", "HSE06 relaxation of a reaction's end in our DFT code, 2 runs (274 atoms): 23 s each on one H200.", "HSE06 elastic band in our DFT code (274 atoms): 143 s on one H200.", "HSE06 single point with a search for lower states in our DFT code, 3 runs (274 atoms): 37 to 56 s each on one H200.", "HISS single point with a search for lower states in our DFT code, 3 runs (274 atoms): 51 to 72 s each on one H200.", "HISS single point with a search for lower states in our DFT code (273 atoms): 625 s on 32 vCPUs (AMD EPYC).", "r²SCAN displacements of hydrogen in our DFT code, 3 runs (274 atoms): 273 to 438 s each on 16 vCPUs (AMD EPYC, Intel Xeon)."]}